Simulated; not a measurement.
{"formula": "TaSbO5", "space_group": "C2/c", "property": "Seebeck coefficient against doping and temperature", "of": {"carriers": "holes"}, "method": {"name": "Boltzmann equation at a constant relaxation time, on HSE06's bands with spin–orbit coupling, as our own script fitted them to its levels and r²SCAN's", "program": "The DFT code and BoltzTraP2 26.3.1", "known_error": "In our only tests with gaps over 1 eV in r²SCAN, on three oxides and TiCoSb, whose gaps reach 2.2 eV, it fell short of all 14 measured coefficients, typically by a third."}, "notes": ["BoltzTraP2 interpolated the bands from 302 k-points that symmetry leaves distinct, and misses further points near the edges by about 1 meV.", "Each mass is that of one parabolic band with as many holes and the same conductivity or Seebeck coefficient.", "The values without an axis are for grains of all orientations side by side. In so low a symmetry the axes are the conductivity's principal ones, which are found anew at each doping and temperature.", "While one sign of carrier conducts, the coefficient depends on how the relaxation time changes with energy, and not on its length. The second set of values has scattering in proportion to the density of states, which in doped crystals missed measurements by more, nearly always falling short, and sometimes had the wrong sign.", "Doping only moves the Fermi level in the static crystal's bands, which is crude at 10²¹ per cm³. Phonon drag and polarons are left out, and whether the crystal can be so doped or so heated isn't calculated.", "The remaining notes are on the crystal's structure and ground state.", "In a wide-gap oxide of Ti, V, Nb, Ta, Mo or W, the gap in r²SCAN is typically 0 to 15% below the measured edge of absorption, by our tests."], "caution": "Some of these results are doubtful; see the notes after them.", "values": {"net_doping_per_cm3": [1e+18, 1e+19, 1e+20, 1e+21], "seebeck_coefficient_microvolt_per_K": {"300 K": [580, 383, 195, 67], "600 K": [683, 485, 292, 132], "900 K": [752, 554, 358, 181]}, "seebeck_coefficient_with_scattering_by_density_of_states_microvolt_per_K": {"300 K": [526, 330, 148, 7], "600 K": [613, 415, 221, 50], "900 K": [670, 471, 275, 96]}, "seebeck_coefficient_by_axis_microvolt_per_K": {"best conducting": {"300 K": [584, 386, 199, 72], "600 K": [692, 494, 301, 144], "900 K": [764, 566, 371, 194]}, "second": {"300 K": [578, 381, 192, 63], "600 K": [676, 478, 284, 121], "900 K": [741, 543, 347, 170]}, "third": {"300 K": [578, 381, 192, 64], "600 K": [677, 479, 285, 119], "900 K": [739, 541, 345, 164]}}, "conductivity_over_relaxation_time_1e18_per_ohm_m_s": {"300 K": [0.015, 0.15, 1.5, 13], "600 K": [0.013, 0.13, 1.3, 11], "900 K": [0.011, 0.11, 1.1, 9.8]}, "conductivity_over_relaxation_time_by_axis_1e18_per_ohm_m_s": {"best conducting": {"300 K": [0.02, 0.2, 2.0, 18], "600 K": [0.018, 0.18, 1.8, 16], "900 K": [0.016, 0.16, 1.6, 15]}, "second": {"300 K": [0.018, 0.18, 1.8, 15], "600 K": [0.016, 0.16, 1.5, 12], "900 K": [0.012, 0.12, 1.2, 10]}, "third": {"300 K": [0.0075, 0.075, 0.74, 6.1], "600 K": [0.0065, 0.065, 0.63, 5.2], "900 K": [0.0052, 0.052, 0.51, 4.3]}}, "fermi_level_below_the_valence_band_top_eV": {"300 K": [-0.11, -0.05, 0.02, 0.16], "600 K": [-0.28, -0.16, -0.03, 0.13], "900 K": [-0.48, -0.3, -0.12, 0.09]}, "conductivity_mass_in_electron_masses": {"300 K": [1.9, 1.9, 1.9, 2.2], "600 K": [2.1, 2.1, 2.1, 2.5], "900 K": [2.5, 2.5, 2.5, 2.9]}, "seebeck_mass_in_electron_masses": {"300 K": [2.0, 2.0, 2.0, 2.3], "600 K": [2.2, 2.2, 2.2, 2.5], "900 K": [2.5, 2.5, 2.5, 2.7]}, "highest_power_factor_over_relaxation_time_1e10_W_per_m_K2_s": {"300 K": 6.3, "600 K": 20, "900 K": 32}, "doping_at_that_power_factor_per_cm3": {"300 K": 3e+20, "600 K": 1e+21, "900 K": 1e+21}, "seebeck_coefficient_at_that_power_factor_microvolt_per_K": {"300 K": 129, "600 K": 132, "900 K": 181}, "gap_of_these_bands_eV": 4.39}, "structure": {"cell": {"a": 8.423, "b": 6.19, "c": 7.207, "beta": 115}, "sites": [["Ta", "4e", 0, 0.4673, 0.25], ["Sb", "4a", 0, 0, 0], ["O", "4e", 0, 0.1252, 0.25], ["O", "8f", 0.0129, 0.313, 0.9568], ["O", "8f", 0.2483, 0.4683, 0.3666]], "relaxed_in": "r²SCAN", "starting_structure": "a calculated one from the Alexandria database"}, "ground_state": {"method": "r²SCAN", "program": "dft", "energy_above_hull_meV_per_atom": 13, "magnetic_order": "none"}, "notes_on_the_results": {"notes": ["The bands are r²SCAN's, corrected by a fit to HSE06's own levels at 42 k-points. Near the edges the fit misses a point that is left out of it by about 4 meV, on average.", "The bands have a gap of 4.39 eV, against a gap of 3.25 eV in r²SCAN with spin–orbit coupling.", "Within 0.3 eV of their top, the valence bands have maxima at Γ (one valley) and at the zone-boundary point k = (0.5, 0.5, 0) (2 valleys, 0.20 eV lower). Here k is in the reciprocal axes of the conventional cell. Valleys with a barrier of under 15 meV between them count as one.", "The highest power factor is sought among the dopings of 10¹⁷ to 10²¹ per cm³ that give the coefficient the carriers' own sign, and leave the Fermi level within 0.5 eV of the gap. At 600 and 900 K it is still rising at one of those limits.", "The remaining notes are on the crystal's structure and ground state.", "The crystal lies 13 meV per atom above another structure of this formula, one from our own calculations in space group Cc."]}, "run_times": {"this_property": ["r²SCAN+SOC single point with band energies, 7 runs (14 atoms, 60 k-points): from 9 s (bands at 12 k-points) to 23 s (bands at 80 k-points) on 16 vCPUs (AMD EPYC), summing to 2.0 min.", "Gaussian-process model of a hybrid's correction to the bands, 3 runs: 1 to 2 s each on 4 vCPUs (AMD EPYC), summing to 5 s.", "HSE06+SOC single point with band energies, 2 runs (14 atoms, 30 k-points, light settings): 80 s (bands at 18 k-points) and 85 s (bands at 12 k-points) on 16 vCPUs (AMD EPYC).", "BoltzTraP2, band interpolation and Boltzmann transport (14 atoms, 9 bands, 302 irreducible k-points): 10 s on 4 vCPUs (AMD EPYC).", "BoltzTraP2, band interpolation and search for valleys (14 atoms, 9 bands, 302 irreducible k-points): 5 s on 4 vCPUs (AMD EPYC).", "Together these used 78 vCPU-minutes."]}}